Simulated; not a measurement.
{"formula": "ScZr2Rh", "space_group": "Immm", "property": "optical response and colour of a metal", "method": {"name": "r²SCAN", "program": "dft", "known_error": "In our tests on 21 metals, its reflectance near 633 nm missed the measured one by 4 percentage points in the median, but by 19 to 28 in copper, TiN and AuAl₂, and in an earlier test by 38 in VN."}, "notes": ["The spectrum is that of independent particles, without local fields or spin–orbit coupling. The free electrons' damping isn't calculated, but taken as 0.1 eV. The transitions between bands are smeared by 0.1 eV, and their lifetimes, which would smooth peaks and dips, are left out.", "A reflectance is a flat surface's at normal incidence, and the colour is that of its mirror reflection in daylight. They and ε are means over polarisations. The film is free-standing and has that mean ε, and the sunlight is AM1.5G. The sphere is far smaller than the wavelength, and a value for a range is a mean over photon energy.", "The lowest plasmon is taken as the first energy at which ε₁ rises through zero with an ε₂ under 2, or under 5 if that zero is sharp. The strongest peak of energy loss can lie far higher. Over 8 eV ε₁ often grazes zero, so the plasmon can be many eV wide, and another zero could have counted. Its energy hasn't been tested against measurement."], "structure": {"cell": {"a": 3.39, "b": 4.874, "c": 9.846}, "sites": [["Sc", "2a", 0, 0, 0], ["Zr", "4j", 0.5, 0, 0.2836], ["Rh", "2c", 0.5, 0.5, 0]], "relaxed_in": "r²SCAN", "starting_structure": "a calculated one from the Alexandria database"}, "values": {"unscreened_plasma_energy_of_free_electrons_eV": 4.19, "least_unscreened_plasma_energy_over_polarisations_eV": 3.36, "polarisation_of_plasmon_and_onset": "along a", "lowest_plasmon_eV": 9.79, "interband_onset_eV": null, "reflectance_percent": {"450 nm": 50, "550 nm": 58, "633 nm": 58, "650 nm": 58}, "permittivity_at_633_nm": {"ε1": -3.3, "ε2": 24}, "interband_ε2": {"0.5 eV": 56, "0.75 eV": 47, "1 eV": 40, "1.25 eV": 29, "1.5 eV": 26, "2 eV": 23, "3 eV": 13, "5 eV": 11}, "plasmonic_quality_−ε1/ε2_at_633_nm": 0.14, "colour_CIELAB": {"L*": 81, "a*": -2, "b*": 6, "C*": 6}, "sunlight_absorbed_by_an_opaque_piece_percent": 40, "daylight_through_a_10_nm_film_percent": 21, "width_of_hyperbolic_range_eV": 0.0, "absorption_of_a_small_sphere_in_water_um2_per_um3": {"400 to 700 nm": 16, "700 to 1350 nm": 4.8}, "mean_interband_ε2_from_800_to_2500_nm": 39}, "ground_state": {"method": "r²SCAN", "program": "dft", "energy_above_hull_meV_per_atom": 80, "magnetic_order": "none"}, "notes_on_the_results": {"notes": ["The free electrons' plasma energy is 4.19 eV (5.2 along a, 3.8 along b and 3.4 along c). The plasmon is given for light polarised along a, where the crystal conducts best. That polarisation's ε₁ first rises through zero at 1.82 eV, but with an ε₂ of 17 that is too damped to count as a plasmon. The lowest zero that is sharp, or has little loss, is the plasmon at 9.79 eV.", "Up to 8 eV, the mean ε₂ of the transitions between bands has a local peak of 14 at 3.8 eV. For light polarised along a, the ε₂ of the transitions between bands is already over 1 at 0.3 eV, the lowest energy that is looked at, so no onset is given. A clear window, in which it stays under 1 just above the plasmon, is looked for only where the plasmon lies under 5 eV.", "At 633 nm, by axis, ε is 2.5 + 18i along a, −7.0 + 25i along b and −5.4 + 30i along c. Depending on the polarisation, it reflects 49% along a, 63% along b and 63% along c, a contrast of 14 points.", "The absorption of a small sphere of it in water has no strong, clear peak between 0.5 and 5 eV, but rises to 49 μm² per μm³ by 5 eV. The sphere's plasmon needs ε₁ near −3.5 and a small ε₂.", "From 0.47 eV to 2.29 eV, ε₁ is negative for one polarisation and positive for another, and that is the widest of several such stretches. But to count as hyperbolic it has to be larger in size than ε₂ in both, and no such range is 0.05 eV wide. Within that stretch it comes nearest at 1.60 eV, where ε is −5.8 + 17i along a, −2.8 + 32i along b and 8.2 + 29i along c."]}, "run_times": {"this_property": ["r²SCAN single point with independent-particle optics (4 atoms, 960 k-points, 480-point k-mesh for the optics, 71 bands, k·p interpolation between the k-points): 60 s on 4 vCPUs (Intel Xeon)."]}}